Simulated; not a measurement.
{"formula": "NiS", "space_group": "R3m", "property": "relaxed structure and ground state", "method": {"name": "vdW-DF-cx", "program": "VASP 6.6.1", "in_general": "The crystal is relaxed with density functional theory in VASP, a plane-wave PAW code, using vdW-DF-cx, a nonlocal van der Waals functional, with spin. DFT starts from a learned potential's guess (PET-MAD or PET-OMat) where that lies near the starting structure, and from the starting structure too where the guess goes far. A few collinear magnetic orders are tried wherever a moment survives, and the relaxation keeps the starting symmetry unless such an order lowers it. All this is at 0 K, for perfectly ordered crystals, without zero-point energy, spin–orbit coupling or a Hubbard U. VASP gives the energies, forces and stresses, and our own optimiser moves the atoms and the cell, with the stress corrected for the finite cutoff."}, "values": {"volume_Å3_per_atom": 13.38, "density_g_per_cm3": 5.63, "formation_energy_eV_per_atom": -0.456, "band_gap_eV": 0.0, "magnetic_order": "none"}, "structure": {"cell": {"a": 9.451, "c": 3.114}, "sites": [["Ni", "9b", 0.088, 0.912, 0], ["S", "9b", 0.2209, 0.7791, 0.1459]], "relaxed_in": "vdW-DF-cx", "starting_structure": "a measured one from the Crystallography Open Database", "before_relaxation": {"space_group": "R3m", "cell": {"a": 9.607, "c": 3.143}, "sites": [["Ni", "9b", 0.0877, 0.9123, 0], ["S", "9b", 0.2211, 0.7789, 0.1421]]}}, "measured": ["Measured at an unlisted temperature: a = 9.607 Å and c = 3.143 Å (Grice and Ferguson, The Canadian Mineralogist 12, 248, 1974; COD 9004078). The relaxed volume is 4.1% smaller. In the measured cell, the relaxed fractional coordinates put every atom within 0.01 Å of its measured place."], "notes_on_the_results": {"notes": ["Relaxed NiS: space group R3m, 6 atoms in the primitive cell, 13.38 Å³ per atom, 5.63 g/cm³", "Neighbours: Ni has 5 S (1 at 2.22, 2 at 2.24 and 2 at 2.33 Å) and 2 Ni at 2.50 Å. S has 5 Ni (1 at 2.22, 2 at 2.24 and 2 at 2.33 Å).", "Formation energy: −0.456 eV per atom, from ferromagnetic fcc Ni (space group Fm-3m) and orthorhombic S₈ (space group Fddd).", "Magnetism: no moments. No lower state came from starting with parallel or opposed spins.", "Band gap (vdW-DF-cx): none, so it is a metal. The density of states at the Fermi level, averaged over about 0.1 eV, is 0.49 per eV per atom."]}, "run_times": {"this_calculation": ["VASP, vdW-DF-cx single point, 11 runs: from 27 s (6 atoms, 350 k-points, light settings) to 4.9 min (12 atoms, 180 k-points, spin-polarised, light settings) on 16 vCPUs, summing to 21 min.", "The learned potential PET-OMat, finite-difference Hessian to precondition DFT's relaxation (6 atoms): 9 s on 4 vCPUs (AMD EPYC).", "VASP, vdW-DF-cx relaxation (6 atoms, 250 k-points, 4 steps): 95 s on 16 vCPUs (AMD EPYC).", "VASP, vdW-DF-cx single point with band energies (6 atoms, 686 k-points, bands at 184 k-points): 93 s on 16 vCPUs (AMD EPYC).", "Together these used 6.4 vCPU-hours."]}}